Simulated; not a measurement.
{"formula": "NiS", "space_group": "P6_3/m", "property": "optical response and colour of a metal", "method": {"name": "r²SCAN", "program": "dft", "known_error": "In our tests on 21 metals, its reflectance near 633 nm missed the measured one by 4 percentage points in the median, but by 19 to 28 in copper, TiN and AuAl₂, and in an earlier test by 38 in VN."}, "notes": ["The spectrum is that of independent particles, without local fields or spin–orbit coupling. The free electrons' damping isn't calculated, but taken as 0.1 eV. The transitions between bands are smeared by 0.1 eV, and their lifetimes, which would smooth peaks and dips, are left out.", "A reflectance is a flat surface's at normal incidence, and the colour is that of its mirror reflection in daylight. They and ε are means over polarisations. The film is free-standing and has that mean ε, and the sunlight is AM1.5G. The sphere is far smaller than the wavelength, and a value for a range is a mean over photon energy.", "The lowest plasmon is taken as the first energy at which ε₁ rises through zero with an ε₂ under 2, or under 5 if that zero is sharp. The strongest peak of energy loss can lie far higher. Over 8 eV ε₁ often grazes zero, so the plasmon can be many eV wide, and another zero could have counted. Its energy hasn't been tested against measurement."], "values": {"unscreened_plasma_energy_of_free_electrons_eV": 3.03, "least_unscreened_plasma_energy_over_polarisations_eV": 2.45, "polarisation_of_plasmon_and_onset": "along c", "lowest_plasmon_eV": 19.48, "interband_onset_eV": null, "reflectance_percent": {"450 nm": 55, "550 nm": 61, "633 nm": 60, "650 nm": 59}, "permittivity_at_633_nm": {"ε1": -7.2, "ε2": 13}, "interband_ε2": {"0.5 eV": 26, "0.75 eV": 40, "1 eV": 53, "1.25 eV": 26, "1.5 eV": 17, "2 eV": 13, "3 eV": 4.5, "5 eV": 1.7}, "plasmonic_quality_−ε1/ε2_at_633_nm": 0.54, "colour_CIELAB": {"L*": 82, "a*": -2, "b*": 5, "C*": 6}, "sunlight_absorbed_by_an_opaque_piece_percent": 39, "daylight_through_a_10_nm_film_percent": 39, "width_of_hyperbolic_range_eV": 0.0, "absorption_of_a_small_sphere_in_water_um2_per_um3": {"400 to 700 nm": 37, "700 to 1350 nm": 6.4}, "mean_interband_ε2_from_800_to_2500_nm": 34}, "structure": {"cell": {"a": 8.347, "c": 3.616}, "sites": [["Ni", "6h", 0.0465, 0.423, 0.25], ["S", "6h", 0.1126, 0.7084, 0.25]], "relaxed_in": "r²SCAN", "starting_structure": "a calculated one from the Alexandria database"}, "ground_state": {"method": "r²SCAN", "program": "dft", "energy_above_hull_meV_per_atom": 54, "magnetic_order": "none"}, "notes_on_the_results": {"notes": ["The free electrons' plasma energy is 3.03 eV (2.5 across c and 3.9 along c). The plasmon is given for light polarised along c, where the crystal conducts best. That polarisation's ε₁ first rises through zero at 0.79 eV, but with an ε₂ of 28 that is too damped to count as a plasmon. The lowest zero that is sharp, or has little loss, is the plasmon at 19.48 eV. By axis, the lowest plasmons are: 4.16 eV (a zero at 0.40 eV is too damped) across c and none under 8 eV (a zero at 0.79 eV is too damped) along c.", "Up to 8 eV, the mean ε₂ of the transitions between bands has local peaks of 54 at 1.0 eV and 5.2 at 6.0 eV. For light polarised along c, the ε₂ of the transitions between bands is already over 1 at 0.3 eV, the lowest energy that is looked at, so no onset is given. A clear window, in which it stays under 1 just above the plasmon, is looked for only where the plasmon lies under 5 eV.", "At 633 nm, by axis, ε is −9.1 + 15i across c and −3.5 + 11i along c. Depending on the polarisation, it reflects 64% across c and 51% along c, a contrast of 12 points by the unrounded values.", "Between 0.5 and 5 eV, a small sphere of it in water absorbs with its most prominent peak at 3.48 eV, where its cross-section for each volume is 95 μm² per μm³ and ε is −2.4 + 2.8i for the polarisation that absorbs most. The sphere's plasmon needs ε₁ near −3.5 and a small ε₂.", "From 6.38 eV to 7.09 eV, ε₁ is negative for one polarisation and positive for another, and that is the widest of several such stretches. But to count as hyperbolic it has to be larger in size than ε₂ in both, and no such range is 0.05 eV wide. Within that stretch it comes nearest at 6.84 eV, where ε is 1.3 + 3.2i across c and −0.58 + 4.5i along c.", "The remaining notes are on the crystal's structure and ground state.", "The crystal lies 54 meV per atom above another structure of this formula, a measured one (COD 9009240) in space group P6_3/mmc."]}, "run_times": {"this_property": ["r²SCAN single point with independent-particle optics (12 atoms, 324 k-points, 168 bands, k·p interpolation between the k-points): 1.9 min on 4 vCPUs (AMD EPYC)."]}}